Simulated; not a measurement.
{"formula": "YScCuIn", "space_group": "F-43m", "property": "relaxed structure and formation energy", "method": {"name": "r²SCAN", "program": "dft", "known_error": "On alloys and other crystals with few anions or none in our tests, it missed measured formation enthalpies by 0.05 eV per atom and volumes by 1.5% on average. Its competing phases and elements may have used any of our builds. Put on one zero, their energies agreed within 0.13 meV per atom in nine of ten, but about one magnetic run in fifty ended in another state."}, "notes": ["A learned potential took the relaxation's first steps, and DFT finished it. No distortion of lower symmetry was looked for, except any that an order of spins or orbitals brings, so the crystal may be unstable against one.", "The hull is built from a list of measured and predicted phases of these elements, in the same method. Most of those were relaxed by a learned potential and then loosely by DFT, which in a few left the potential's cell as it was.", "In our tests the cohesive energies of 22 transition metals missed by 0.4 eV per atom on average, and a compound carries its elements' errors in proportion.", "The states at the Fermi level are averaged over about 0.1 eV.", "Our list of phases has no other structure of this formula, so none was compared."], "structure": {"cell": {"a": 7.063}, "sites": [["Y", "4a", 0, 0, 0], ["Sc", "4b", 0.5, 0.5, 0.5], ["Cu", "4c", 0.25, 0.25, 0.25], ["In", "4d", 0.75, 0.75, 0.75]], "relaxed_in": "r²SCAN", "before_relaxation": {"source": "a calculated one from the Alexandria database", "space_group": "F-43m", "cell": {"a": 7.101}, "sites": [["Y", "4a", 0, 0, 0], ["Sc", "4b", 0.5, 0.5, 0.5], ["Cu", "4c", 0.25, 0.25, 0.25], ["In", "4d", 0.75, 0.75, 0.75]]}}, "values": {"formation_energy_eV_per_atom": -0.362, "energy_above_hull_meV_per_atom": 104, "cohesive_energy_eV_per_atom": 3.97, "band_gap_eV": 0.0, "states_at_fermi_level_per_eV_per_atom": 0.61, "unenhanced_sommerfeld_coefficient_mJ_per_K2_per_mol_of_atoms": 1.45, "density_g_per_cm3": 5.88, "volume_Å3_per_atom": 22.03, "magnetic_order": "none", "dimensions_of_bonding": 3, "is_polar": false, "nearest_neighbours_Å": {"Sc–Cu": 3.06, "Y–Cu": 3.06, "Y–In": 3.06}, "neighbours": {"Y": "4 Cu at 3.06 Å, 4 In at 3.06 Å and 6 Sc at 3.53 Å", "Sc": "4 Cu at 3.06 Å, 4 In at 3.06 Å and 6 Y at 3.53 Å", "Cu": "4 Sc at 3.06 Å, 4 Y at 3.06 Å and 6 In at 3.53 Å", "In": "4 Y at 3.06 Å, 4 Sc at 3.06 Å and 6 Cu at 3.53 Å"}, "lowest_mixture_of_other_formulas": [{"formula": "Y3In2", "space_group": "I4/mcm", "share_of_atoms": 0.417, "formation_energy_eV_per_atom": -0.592, "structure_is_by_analogy": true}, {"formula": "Sc2Cu2In", "space_group": "P4/mbm", "share_of_atoms": 0.417, "formation_energy_eV_per_atom": -0.419, "structure_is_from": "the Materials Project"}, {"formula": "ScCu", "space_group": "Pm-3m", "share_of_atoms": 0.167, "formation_energy_eV_per_atom": -0.27, "structure_is_from": "the Materials Project"}], "energy_above_that_mixture_meV_per_atom": 104}, "notes_on_the_results": {"notes": ["The formation energy is relative to hcp Y (ferromagnetic in r²SCAN, unlike the real metal; the moments lower that metal by about 40 meV per Y atom), hcp Sc (ferromagnetic in r²SCAN, unlike the real metal; the moments lower that metal by about 40 meV per Sc atom), fcc Cu and tetragonal In.", "No lower state came from starting with parallel or opposed spins."]}, "run_times": {"relaxation_and_ground_state": ["The learned potential PET-MAD, first guess at the structure, which DFT may not use (4 atoms): 11 s on 4 vCPUs (AMD EPYC).", "r²SCAN single point, 9 runs: from 3 s (4 atoms, 7×7×7 k-mesh, light settings) to 13 s (8 atoms, 256 k-points, spin-polarised, light settings) on 4 vCPUs (AMD EPYC), summing to 64 s.", "r²SCAN relaxation, 2 runs (4 atoms): 5 s (432 k-points, 4 steps) and 14 s (13×13×13 k-mesh, 2 steps) on 4 vCPUs (AMD EPYC).", "r²SCAN single point with band energies (4 atoms, 8×8×8 k-mesh, bands at 96 k-points): 10 s on 4 vCPUs (AMD EPYC).", "Together these used 6.9 vCPU-minutes."]}}